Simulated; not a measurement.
{"formula": "K2TbYSe4", "space_group": "P2/m", "property": "Bader charges", "method": {"name": "r²SCAN+rVV10, with Bader's analysis of the density", "program": "our DFT code", "known_error": "In our tests on ten compounds of lanthanides with 4f in the core, our DFT code's charge on the lanthanide was 0.03 to 0.08 e higher than VASP's, and no other element's differed by more."}, "notes": ["A Bader charge is not an oxidation state: in a salt it's usually smaller, and in an alloy it also counts how the atoms share the space.", "Our own script averages the atoms' charges, and gives any maximum of the density on a bond between two like atoms of a non-metal or metalloid to those atoms.", "The remaining notes are on the crystal's structure and ground state.", "Tb is calculated as trivalent, with its 4f electrons held in the core, so their moment and levels are left out. Its PAW file is pslibrary's, regenerated with an added f projector that was set by agreement with VASP.", "The gap in r²SCAN+rVV10 is usually too narrow, but the 4f levels that are left out, above all Pr's and Tb's, can really lie inside a wide gap, and make the real one narrower still."], "structure": {"cell": {"a": 7.244, "b": 4.18, "c": 7.932, "beta": 107.73}, "sites": [["K", "1a", 0, 0, 0], ["K", "1e", 0.5, 0.5, 0], ["Tb", "1f", 0, 0.5, 0.5], ["Y", "1g", 0.5, 0, 0.5], ["Se", "2m", 0.2367, 0, 0.7084], ["Se", "2n", 0.2643, 0.5, 0.2918]], "relaxed_in": "r²SCAN+rVV10", "starting_structure": "a calculated one from the Alexandria database"}, "values": {"mean_charges_e": {"K": 0.8, "Tb": 1.89, "Y": 1.98, "Se": -1.37}, "mean_basin_volumes_Å3": {"K": 21.2, "Tb": 17.0, "Y": 15.3, "Se": 38.5}}, "ground_state": {"method": "r²SCAN+rVV10", "program": "our DFT code", "energy_above_hull_meV_per_atom": 0, "magnetic_order_without_4f_moments": "none"}, "run_times": {"this_property": ["Our DFT code, r²SCAN+rVV10 single point with Bader charges (8 atoms, 168 k-points): 32 s on 4 vCPUs (Intel Xeon)."]}}